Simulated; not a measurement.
{"property": "capture of carriers at a defect's level", "host": "α-Al₂O₃", "formula": "Al2O3", "space_group": "R-3c", "defect": "N on a site of O next to an interstitial Cu", "symbol": "N_O–Cu_i", "level": "(+3/+2)", "series": ["Capture at the levels of N_O–Cu_i in α-Al₂O₃", "Capture at the (+3/+2) level of N_O in α-Al₂O₃, alone and with a neighbouring defect", "Capture at the (+3/+2) level of Cu_i in α-Al₂O₃, alone and with a neighbouring defect"], "method": "Every value is calculated by DFT, and not measured, in our plane-wave PAW DFT code. Each is under its method's name: the screened hybrid HSE06; DD-r²SCAN, which is r²SCAN with a share of 1/ε∞ = 0.322 of unscreened exact exchange; the middle-range hybrid HISS; or plain r²SCAN, whose gap is too narrow. The cell has 190 sites, on r²SCAN's lattice, with one mean-value k-point and smooth cutoffs centred on 510 eV (HSE06 and HISS) and 540 eV (DD-r²SCAN and r²SCAN). Each charge's start came from a search of many sites, shapes and spins in r²SCAN and HSE06, on an earlier build. HSE06 relaxed those starts. To find two states that a downhill path joins, one charge's structure is then given the other charge and relaxed. Each method relaxed both states at those spins, and followed each along the line through the minima, with closed shells kept unpolarised. Lower electronic states were searched for at both minima's structures, and not at the other points. The points take a looser SCF tolerance than the default, which moved a test's energy by under 0.2 meV. Where the carrier leaves its orbital on the defect, the difference of the two curves is extended as a straight line. Levels have Kumagai and Oba's correction (Phys. Rev. B 89, 195205), and count from that method's own band edges. The ions beyond the cell are added, as a second vibration that a point charge displaces, to the relaxation energies, Huang–Rhys factors, light, barriers and cross-sections. Cross-sections follow Alkauskas, Yan and Van de Walle (Phys. Rev. B 90, 075202), on each method's anharmonic curves. All take HSE06's electron–phonon coupling with the bands within 26 meV of the edge, uncorrected for the cell's charge, and a point charge's Sommerfeld factor at HSE06's harmonic mean mass. That analysis is by our own code. There is no spin–orbit coupling, dispersion term, vibrational entropy or narrowing of the gap by vibrations.", "lab_check": {"result": "This kind missed most of the marks that were set before it was compared with measurements. Only its levels passed. The figures are HSE06's, mostly for Si, Ge and GaN, and no gate oxide or silicon nitride was checked.", "levels": "Passed in HSE06 and DD-r²SCAN, and missed in the other two. 55 of 57 were found, and missed by 0.13 eV on average (10% of the gap), and by up to 0.67. DD-r²SCAN's missed by 0.13, HISS's by 0.18 and r²SCAN's by 0.28. Differences within a host missed by 0.14 eV, which is 90% of their mean size, though those over 0.2 eV had the right sign in 93% of pairs. The only three in oxides (Ga₂O₃ and ZnO) were all about 0.4 eV too shallow (34 to 71% of their depth). HSE06's gaps of GaN and AlN are 8% too narrow, and the other hybrids' 5 to 16% too wide. Oxides' gaps may be further off.", "relaxation_energies": "Missed. 20 were too large by 0.17 eV on average (53% of the measured mean), as an offset and not a factor, and the other hybrids' were larger still. In GaN about 0.07 eV of that comes from how the measured ones are defined. Changes within a host were good to 28%, and those over 0.1 eV had the right sign in 96% of pairs. Ten phonon energies were 37% too low, largely as they leave out the ions beyond the cell.", "light": "Missed. All 16 energies were too low, by 0.45 eV on average (17%; DD-r²SCAN's missed by 12% and HISS's by 11%) and by up to 1.3 in ZnO, though changes over 0.2 eV within a host all had the right sign. Ten widths in GaN were within 11% on average, but their order was unreliable.", "cross_sections": "Missed badly. 30 of 44 got a value. The 16 that release under three times their relaxation energy were off by a median factor of 10, and by up to 10⁵. The other 14 were off by a median factor of about 6,000, and by up to 10¹⁰ or more, nearly all too low, as were all 7 at attractive centres.", "barriers": "Missed. The cross-sections' own had a value for only 11, which missed by 0.02 eV on average, or as much as their size. Of the 16 classical barriers on the curves, 8 were under 0.1 eV, and the rest were 0.12 to 2.3 eV. So a high barrier or a small cross-section here doesn't show that the real capture is slow."}, "known_error": "A random sample, of 69 levels of 25 defects, was repeated in HSE06 in a cell about twice as large, at one k-point. In gaps over 2 eV the levels moved by 0.3% of the gap on average, the relaxation energies by 1.5% of their mean and the barriers by 5% of theirs. In narrower gaps those were 1.3%, 7% and 27%, the last mostly in a few cases. Cross-sections typically moved under twofold, but at worst by over 10⁵ (in Ge). By the later, fuller set of those repeats, about one in nine distances between the minima, and one in seven Huang–Rhys factors, moved by 10% or more. Searching 26 crossings in all coordinates changed their barriers by about 20% of their mean, and lowered 5 by over 0.1 eV. In a small cell, VASP's HSE06 repeated 172 sums of the two relaxation energies to 0.3% of their mean in the wider gaps, and to 0.5% in the narrower. In one more it ended in another electronic state, and was 55% higher. A barrier that rests on an extended curve is rough. Searching 61 defects again, with three times the random moves, found a lower state at 7 of their 183 stable charges (4%).", "definitions": "Q is the mass-weighted distance along the straight line from the higher charge's minimum (x = 0) to the lower's (x = 1). A charge's relaxation energy is its energy at the other's structure above its own minimum. Its phonon energy is from the cell's curvature along Q about that minimum, and its Huang–Rhys factor counts the phonons in its relaxation. A barrier on the curves is the least classical energy at which the two states meet, with the carrier at its band's edge. Tunnelling or a crossing off the line can make a real activation energy far lower, and a repulsive centre's field adds to it. Marcus's is (released − λ)²/4λ, for the mean relaxation energy λ, where the two are within twofold. A capture is inverted if it releases more than the final charge's relaxation energy. Light's energies are vertical ones, between the level and that band's edge. They're given where they lie in the gap and both charges keep the carrier on the defect, and don't show that it glows. A width is at half height, for a Gaussian. It takes one vibration along the line for all those in the cell, and so is narrower than they would give wherever soft and stiff ones both take part. A cross-section is for direct capture by many phonons alone, into one final structure, and is the coefficient over √(3kT/m), with the density-of-states mass. It leaves out capture through excited or hydrogen-like states, other vibrations, Auger capture and light, so a real one can be far larger. The carrier is taken to be in its band, though many oxides trap holes by themselves. A host's atom between the sites, with an empty site beside it, has sometimes just swung aside by about 1 Å, with its bonds whole. A small v is a vacancy.", "notes_with_values_in_HSE06_unless_they_name_another_method": ["Some of these results are doubtful; see the notes after them."], "band_gap_eV": {"HSE06": 8.11, "DD-r²SCAN": 10.15, "HISS": 9.45, "r²SCAN": 7.15}, "level_above_valence_band_eV": {"HSE06": 0.65, "DD-r²SCAN": 1.71, "HISS": 1.18, "r²SCAN": 0.03}, "distance_between_the_minima_u½Å": {"HSE06": 1.62, "DD-r²SCAN": 1.62, "HISS": 1.64, "r²SCAN": 1.57}, "longest_move_of_an_atom_Å": {"HSE06": 0.13, "DD-r²SCAN": 0.13, "HISS": 0.13, "r²SCAN": 0.13}, "part_of_each_relaxation_energy_from_ions_beyond_the_cell_eV": 0.39, "states": [{"charge": 3, "net_spin_μB": 3, "structure_in_HSE06": "One N lies on a 4-fold site of O, with 1 Cu at 1.92 Å and 4 Al at 1.96 to 2.27 Å. One Cu lies between the sites, with 5 O at 1.91 to 1.98 Å, 1 N at 1.92 Å and 2 Al at 2.28 to 2.30 Å. Those two atoms are 1.92 Å apart.", "relaxation_is_a_rough_one_from_an_extended_curve_in": "r²SCAN", "relaxation_energy_eV": {"HSE06": 1.2, "DD-r²SCAN": 1.29, "HISS": 1.3, "r²SCAN": 1.06}, "phonon_energy_meV": {"HSE06": 51, "DD-r²SCAN": 54, "HISS": 53, "r²SCAN": 50}, "Huang_Rhys_factor": {"HSE06": 19.0, "DD-r²SCAN": 20.0, "HISS": 21.0, "r²SCAN": 17.0}}, {"charge": 2, "net_spin_μB": 2, "structure_in_HSE06": "One N lies on a 4-fold site of O, with 4 Al at 1.90 to 2.03 Å and 1 Cu at 1.94 Å. One Cu lies between the sites, with 5 O at 1.92 to 2.01 Å, 1 N at 1.94 Å and 2 Al at 2.26 to 2.27 Å. Those two atoms are 1.94 Å apart.", "relaxation_energy_eV": {"HSE06": 1.26, "DD-r²SCAN": 1.32, "HISS": 1.33, "r²SCAN": 1.21}, "phonon_energy_meV": {"HSE06": 55, "DD-r²SCAN": 56, "HISS": 56, "r²SCAN": 55}, "Huang_Rhys_factor": {"HSE06": 19.0, "DD-r²SCAN": 20.0, "HISS": 20.0, "r²SCAN": 19.0}}], "electron_capture": {"reaction": "N_O–Cu_i(+3) + e⁻ → N_O–Cu_i(+2)", "centre": "attractive", "energy_released_eV": {"HSE06": 7.46, "DD-r²SCAN": 8.44, "HISS": 8.26, "r²SCAN": 7.12}, "barrier_rests_on_an_extended_curve_in": "HSE06, DD-r²SCAN, HISS and r²SCAN", "barrier_on_the_curves_eV": {"HSE06": "over 2.5", "DD-r²SCAN": "over 2.5", "HISS": "over 2.5", "r²SCAN": "over 2.5"}, "Marcus's_barrier_eV": {"HSE06": "over 2.5", "DD-r²SCAN": "over 2.5", "HISS": "over 2.5", "r²SCAN": "over 2.5"}, "emitted_light_eV": {"HSE06": 6.2, "DD-r²SCAN": 7.13, "HISS": 6.93, "r²SCAN": 5.91}, "its_width_at_0_K_eV": {"HSE06": 0.69, "DD-r²SCAN": 0.7, "HISS": 0.71, "r²SCAN": 0.68}, "absorbed_light_that_frees_the_carrier_eV": {"DD-r²SCAN": 9.74}, "doubts_on_the_cross_section": "In HSE06 the capture releases over three times its relaxation energy, where one vibration gives far too little, and other routes usually take over. An attractive centre often captures much faster through its hydrogen-like states.", "direct_multiphonon_cross_section_at_300_K_cm²": {"HSE06": "under 1e-24", "DD-r²SCAN": "under 1e-24", "HISS": "under 1e-24", "r²SCAN": "under 1e-24"}, "in_HSE06": {"coupling_eV_per_u½Å": 0.026, "coupling_taken_at": "N_O–Cu_i(+2)", "Sommerfeld_factor_at_300_K": 30.0}}, "hole_capture": {"reaction": "N_O–Cu_i(+2) + h⁺ → N_O–Cu_i(+3)", "centre": "repulsive", "energy_released_eV": {"HSE06": 0.65, "DD-r²SCAN": 1.71, "HISS": 1.18, "r²SCAN": 0.03}, "barrier_on_the_curves_eV": {"HSE06": 0.07, "DD-r²SCAN": 0.04, "HISS": 0.0}, "Marcus's_barrier_eV": {"HSE06": 0.07, "DD-r²SCAN": 0.03, "HISS": 0.0, "r²SCAN": 0.27}, "emitted_light_eV": {"DD-r²SCAN": 0.41}, "absorbed_light_that_frees_the_carrier_eV": {"HSE06": 1.91, "DD-r²SCAN": 3.02, "HISS": 2.51, "r²SCAN": 1.24}, "doubts_on_the_cross_section": "With the coupling at N_O–Cu_i(+2) instead, HSE06 gives 2e-22 cm². A point charge overstates the repulsion of so heavy or weakly screened a carrier.", "direct_multiphonon_cross_section_at_300_K_cm²": {"HSE06": 2.3e-21, "DD-r²SCAN": 9.1e-21, "HISS": 1.7e-20, "r²SCAN": 1.1e-24}, "its_range_among_the_hybrids_in_decades": 0.9, "in_HSE06": {"coupling_eV_per_u½Å": 0.022, "coupling_taken_at": "N_O–Cu_i(+3)", "Sommerfeld_factor_at_300_K": 5.9e-06, "coefficient_at_300_K_cm³_per_s": 1.8e-14, "cross_section_cm²": {"150 K": 5.1e-23, "450 K": 1.5e-20}, "its_activation_energy_near_300_K_eV": 0.13}}, "agreement_between_methods": {"the_level_lies": {"in the gap's lower half": "HSE06, DD-r²SCAN, HISS and r²SCAN"}, "the_lower_barrier_on_the_curves_is": {"the hole's": "HSE06, DD-r²SCAN, HISS and r²SCAN"}, "the_electron's_capture_is": {"inverted": "HSE06, DD-r²SCAN, HISS and r²SCAN"}, "the_hole's_capture_is": {"not inverted": "HSE06, HISS and r²SCAN", "inverted": "DD-r²SCAN"}, "range_of_λ_among_the_hybrids_as_percent_of_its_mean": 7}, "atoms_in_HSE06": {"orbital_that_takes_the_carrier": "By Löwdin's projections at x = 0.5 and one k-point, which can make like atoms differ, it has 58% on N1 (mostly p), 6% on O6 (mostly p) and 6% on Cu1 (mostly d), and 1% on the half of the atoms that is furthest from the defect.", "bonds_and_near_distances_that_change_most_Å_from_+3_to_+2": ["Al4–N1 2.273 → 2.034", "Al2–O4 1.945 → 2.027", "Al6–O3 2.166 → 2.087", "Al7–O6 1.934 → 1.856", "Al3–N1 2.103 → 2.029", "Al4–O7 1.770 → 1.838"], "columns": "atom | place at x = 0, in Å from the defect's middle | move to x = 1, in Å | moments at x = 0 and 1, in μB | Bader charges likewise", "nearest_atoms": ["N1 | -0.38 0.68 -0.57 | 0.05 0.08 0.07 | 0.92 0.37 | -1.41 -1.94", "Cu1 | 0.38 -0.68 0.57 | 0.04 0.03 0.03 | 0.98 0.92 | 1.27 1.22", "O1 | -0.41 -2.05 -0.49 | -0.02 0.02 0.03 | 0.16 0.12 | -1.54 -1.58", "O2 | -1.17 -0.64 1.70 | 0.01 0.00 0.01 | 0.14 0.12 | -1.55 -1.58", "O3 | 1.22 0.68 1.67 | 0.05 0.00 0.04 | 0.14 0.13 | -1.56 -1.57", "O4 | 2.01 -0.73 -0.48 | 0.02 0.01 0.01 | 0.13 0.12 | -1.57 -1.57", "Al1 | -2.08 0.75 0.41 | 0.05 -0.02 -0.07 | 0.03 0.01 | 2.58 2.57", "O5 | 1.18 -2.08 1.71 | 0.01 -0.03 0.03 | 0.07 0.04 | -1.61 -1.64", "Al2 | 0.50 -0.69 -1.71 | -0.11 0.07 0.04 | 0.03 0.01 | 2.57 2.57", "Al3 | 0.44 2.10 -1.88 | 0.01 -0.01 0.06 | 0.03 0.02 | 2.58 2.58", "Al4 | 0.41 2.21 0.92 | -0.04 -0.07 -0.09 | 0.04 0.01 | 2.58 2.58", "Al5 | 0.43 -0.68 2.87 | 0.00 -0.01 0.00 | 0.00 0.00 | 2.58 2.58", "O6 | 1.82 2.04 -0.46 | 0.08 0.05 -0.01 | 0.06 0.00 | -1.69 -1.72", "Al6 | 2.87 0.71 3.07 | -0.01 -0.01 -0.02 | 0.01 0.01 | 2.59 2.59", "O7 | 1.17 3.60 1.71 | -0.03 -0.03 -0.02 | 0.00 0.00 | -1.72 -1.72", "Al7 | 2.81 3.46 -1.32 | 0.01 0.01 0.01 | 0.00 0.00 | 2.59 2.59"]}, "curves_in_HSE06": {"columns": "x | Q in u½Å | the cell's energy in eV above its own minimum, of N_O–Cu_i(+3) | of N_O–Cu_i(+2). Brackets mark a point that the curve leaves out, as one charge's electrons are changing their state there or before it, and a dash one that wasn't obtained.", "points": ["-1.76 | -2.85 | 2.603 | –", "-1.30 | -2.10 | 1.403 | –", "-0.85 | -1.38 | 0.602 | (2.495)", "-0.41 | -0.67 | 0.142 | 1.670", "0.00 | 0.00 | 0.000 | 0.868", "0.25 | 0.41 | 0.051 | 0.498", "0.50 | 0.81 | 0.204 | 0.226", "0.75 | 1.22 | 0.457 | 0.058", "1.00 | 1.62 | 0.805 | 0.000", "1.39 | 2.26 | (1.488) | 0.150", "1.78 | 2.88 | (1.992) | 0.617", "2.15 | 3.49 | – | 1.423", "2.53 | 4.09 | – | 2.632"]}, "host_crystal": {"primitive_cell_Å": ["-4.7596 0.0000 0.0000", "2.3798 -4.1219 0.0000", "-2.3798 1.3740 4.3321"], "supercell_matrix": [[-2, -3, -1], [0, 2, -1], [3, 0, -1]], "nearest_image_Å": 12.7, "means_over_directions_in_r²SCAN": {"optical_permittivity": 3.1, "static_permittivity": 10.1, "mean_longitudinal_optical_phonon_meV": 108}, "masses_of_one_band_and_valley_in_HSE06": {"electron": {"density_of_states": 0.38, "harmonic_mean": 0.38}, "hole": {"density_of_states": 2.1, "harmonic_mean": 0.9}}}, "notes_on_the_results": {"notes_with_values_in_HSE06_unless_they_name_another_method": ["In the search for starts N_O–Cu_i(+3) had another spin within 0.1 eV, so its spin is undecided.", "In r²SCAN the search's lowest N_O–Cu_i(+3) had a net spin of 1 μB, but that method's values here are at HSE06's spin.", "At the other charge's structure N_O–Cu_i(+3) has a lower electronic state than the one whose values are given: by 0.13 eV in HSE06 (net spin 1 μB) and 0.07 eV in HISS (net spin 1 μB)."]}, "run_times": ["HSE06 relaxation and search for lower electronic states in our DFT code, 3 runs (191 atoms): 27 to 38 s each on one H100.", "HSE06 in our DFT code: both charges' relaxations, the points of both curves, and the searches for lower electronic states (191 atoms): 199 s on one H100.", "HSE06 relaxation of the perfect supercell, and band edges in the primitive cell, in our DFT code (190 atoms): 22 s on one H200.", "HSE06 electron–phonon couplings with the band edges in our DFT code (191 atoms): 141 s on one H100.", "DD-r²SCAN in our DFT code: both charges' relaxations, the points of both curves, and the searches for lower electronic states (191 atoms): 336 s on one H100.", "DD-r²SCAN relaxation of the perfect supercell, and band edges in the primitive cell, in our DFT code (190 atoms): 14 s on one H200.", "HISS in our DFT code: both charges' relaxations, the points of both curves, and the searches for lower electronic states (191 atoms): 339 s on one H100.", "HISS relaxation of the perfect supercell, and band edges in the primitive cell, in our DFT code (190 atoms): 28 s on one H200.", "r²SCAN in our DFT code: both charges' relaxations, the points of both curves, and the searches for lower electronic states (191 atoms): 916 s on 32 vCPUs (AMD EPYC 9755).", "r²SCAN relaxation of the perfect supercell, and band edges in the primitive cell, in our DFT code (190 atoms): 12 s on 32 vCPUs (AMD EPYC)."]}